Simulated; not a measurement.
{"formula": "Sn6SiO8", "space_group": "F-43m", "property": "effective masses", "method": {"name": "r²SCAN without spin–orbit coupling or phonons, as the bare bands' conductivity masses, averaged over each edge's carriers at 300 K", "program": "The DFT code and BoltzTraP2 26.3.1", "known_error": "In our tests against HSE06 with spin–orbit coupling, r²SCAN's mean masses were 8% off for the electrons of 12 semiconductors and 13% off for the holes of nine, which were mostly too light."}, "notes": ["The distance to the next band is the least at one k-point, among the states within 0.1 eV of the edge.", "The remaining notes are on the crystal's structure and ground state.", "The gap in r²SCAN is typically 20 to 30% too narrow, by our tests."], "caution": "The crystal's structure or ground state is in some doubt; see the notes after the results.", "structure": {"cell": {"a": 10.359}, "sites": [["Sn", "24f", 0.241, 0, 0], ["Si", "4c", 0.25, 0.25, 0.25], ["O", "16e", 0.158, 0.158, 0.158], ["O", "16e", 0.8965, 0.8965, 0.8965]], "relaxed_in": "r²SCAN", "starting_structure": "a calculated one from the Open Quantum Materials Database"}, "values": {"electron_mass_mₑ": 0.5, "electron_density_of_states_mass_mₑ": 1.2, "effective_density_of_conduction_states_at_300_K_per_cm3": 3.4e+19, "conduction_bottom_at": "L", "distance_to_the_next_conduction_band_eV": 1.19, "hole_mass_mₑ": 1.5, "hole_density_of_states_mass_mₑ": 5.7, "effective_density_of_valence_states_at_300_K_per_cm3": 3.4e+20, "valence_top_at": "X", "distance_to_the_next_valence_band_eV": 0.0}, "ground_state": {"method": "r²SCAN", "program": "dft", "energy_above_hull_meV_per_atom": 54, "magnetic_order": "none"}, "notes_on_the_results": {"notes": ["The remaining notes are on the crystal's structure and ground state.", "Another structure of this formula, a measured one (COD 9010609) in space group P6_3mc, lies 9 meV per atom below the crystal."]}, "run_times": {"this_property": ["r²SCAN single point with band energies, 2 runs (15 atoms, 4×4×4 k-mesh): 15 s (bands at 16 k-points) and 27 s (bands at 26 k-points) on 4 vCPUs (Intel Xeon).", "r²SCAN single point with band energies, 4 runs (15 atoms, 4×4×4 k-mesh): from 20 s (bands at 92 k-points) to 45 s (bands at 320 k-points) on 16 vCPUs, summing to 2.1 min.", "BoltzTraP2, band interpolation and Boltzmann transport (15 atoms, 3 bands, 306 irreducible k-points): 7 s on 4 vCPUs (AMD EPYC).", "Together these used 38 vCPU-minutes."]}}